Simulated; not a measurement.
{"material": "amorphous Ga₂O₃", "defect": "As in place of Ga", "method": "These results are calculated by density functional theory, in the hybrid HSE06 unless a key names another functional. The film is modelled by 6 periodic cells, with no surface, which were chosen from 8 for a low energy and a wide gap. First the learned potential PET-MAD-S 1.6 quenched them from the melt at about 50 K/ps, with springs to keep hot anions from pairing. r²SCAN then aged each by keeping whichever of over 100 local disturbances lowered it, and r²SCAN+rVV10 relaxed it to zero stress. Plain r²SCAN then relaxed its atoms once more. Each site is a random Ga atom of a cell. The film only relaxes about the defect, and isn't melted or annealed with it, so an impurity that was there during growth may be bonded otherwise. Our plane-wave PAW DFT code relaxed each charge at fixed volume and spin, first in r²SCAN (500 eV) from distorted starts and from the neighbouring charges' structures, and then in HSE06 (450 eV) from the best of those, at the k-point (¼, ¼, ¼), with Γ too for the band edges. Spin–orbit coupling and zero-point motion are left out. Charged cells have Kumagai and Oba's correction, and vertical levels that of Gake et al., both in our own code, with the film's dielectric constants from perturbation theory in r²SCAN, at Γ in one to three of its cells.", "known_error": "In our tests, mostly on vacancies, H and main-group guests in oxides and nitrides, a site's thermodynamic level in HSE06 moved by 0.05 eV in VASP at the same structures (root mean square), by 0.2 in a cell four times as large, and by 0.2 with 60% more starts, which moved a mean of six sites by 0.1. Most hardly moved, and a few by 1 eV or more. Those starts moved HSE06's vertical levels by 0.4 eV, and formation energies in both HSE06 and r²SCAN by 0.2, apart from two sites in Si₃N₄. Where we compared them, HSE06's gaps of such cells lay from about 1.5 eV under measured ones (SiO₂ and AlN) to about 1 over (Nb₂O₅), so whether a level near an edge is in a real film's gap isn't settled.", "check_against_measurements": "In HSE06, eleven vertical levels in amorphous oxides were 0.9 eV from measured absorption, photoemission and detrapping energies (root mean square), which misses our bar of 0.6, though an absorption also has the attraction that these leave out. The error in a change was 1.2 eV, against 2.1 for predicting none. HSE06's thermodynamic levels in two silicate glasses failed against redox potentials in melts: under 80% of pairs were in order, and changes were worse than predicting none. A melt compensates each charge and these cells don't, and the errors follow the defect's charge, by about 1 eV for each unit.", "definitions": "A level is the Fermi level at which two relaxed charges are equal in energy, whatever barrier lies between them. A vertical level keeps the atoms of its first charge, and has no attraction between electron and hole. Each method's edges are its own highest filled and lowest empty levels of the same cell with nothing added. They can be tail states, and they and the film's own traps can lie on the miscoordinated atoms that a fast quench leaves. U is the level at which a charge gains an electron less that at which it loses one. It is given only at sites where every carrier is on or beside the defect, and the spin on the As changes in both steps with no bond between anions made or broken, so its mean needn't be the difference of the mean levels. A carrier counts as spread if under about half of it lies in a sphere of 15 atoms' volume. So small a cell can't hold a shallow, hydrogen-like state. A state with no unpaired electron is spin-restricted. Each method has its own state of each charge, which is the lowest that it found, except that one with a spread carrier has to be 0.7 eV lower to count, and one with a carrier trapped elsewhere 0.5 eV. Charges that weren't tried can be lower, as the film itself can trap further carriers. A bond is any contact within 0.45 Å of the covalent radii's sum that no third atom bridges at over 80°. Formation energies have the Fermi level at the method's own valence edge, and exchange atoms with black As and α-Ga. They leave out what the glass itself gained, where undoing the defect shows a gain. If the As held all the change, its formal valence would be the charge plus 3. An atom's spin or share is that in its Voronoi cell.", "charges_tried": ["+2", "+1", "0", "−1"], "site": "2 of 6", "place_angstrom": [8.25, 9.91, 1.34], "bonds_of_the_Ga_that_was_there_in_r2scan": "O at 1.89, O at 1.91, O at 1.95, O at 1.97, O at 2.08 Å", "the_host_cells_atoms_by_number_of_bonds_in_r2scan": {"Ga": {"4": 19, "5": 19, "6": 4}, "O": {"2": 2, "3": 53, "4": 8}}, "structure_before_relaxing_made_from_the_r2scan_host": {"lattice_angstrom": [[10.772, 0.074, 0.26], [0.074, 10.744, 0.221], [0.26, 0.223, 10.659]], "positions_angstrom": {"Ga1": [8.66, 9.15, 8.93], "Ga2": [5.09, 0.14, 0.2], "Ga3": [2.61, 4.61, 4.23], "Ga4": [6.27, 3.37, 10.54], "Ga5": [1.39, 2.46, 10.1], "Ga6": [2.58, 6.67, 6.36], "Ga7": [7.23, 2.0, 4.93], "Ga8": [5.84, 1.56, 8.2], "Ga9": [10.03, 5.46, 1.34], "Ga10": [8.7, 2.37, 1.81], "Ga11": [0.92, 3.1, 2.36], "Ga12": [4.63, 1.23, 5.63], "Ga13": [4.9, 5.85, 9.79], "Ga14": [5.24, 5.26, 2.27], "Ga15": [0.95, 8.96, 5.02], "Ga16": [7.4, 4.46, 7.57], "Ga17": [3.65, 9.39, 5.98], "Ga18": [5.76, 6.94, 7.0], "Ga19": [5.61, 9.08, 8.8], "Ga20": [10.11, 10.98, 7.26], "Ga21": [9.74, 5.95, 9.29], "Ga22": [10.93, 10.79, 10.36], "Ga23": [0.41, 8.39, 1.91], "Ga24": [4.31, 2.28, 2.69], "Ga25": [1.49, 1.57, 4.85], "Ga26": [3.27, 7.55, 3.47], "Ga27": [2.95, 7.79, 0.25], "Ga28": [2.09, 5.26, 9.38], "Ga29": [6.81, 7.63, 3.38], "Ga30": [5.12, 10.07, 3.13], "Ga31": [4.14, 4.08, 7.22], "Ga32": [7.16, 9.95, 5.97], "Ga33": [2.99, 10.2, 9.19], "Ga34": [10.86, 6.23, 4.3], "Ga35": [8.72, 1.88, 9.46], "Ga36": [8.7, 7.21, 5.88], "Ga37": [10.79, 3.38, 7.6], "Ga38": [7.86, 4.56, 4.27], "Ga39": [0.92, 8.17, 8.23], "Ga40": [9.87, 0.3, 3.76], "Ga41": [7.17, 7.0, 0.48], "O42": [4.91, 7.31, 8.68], "O43": [9.12, 5.75, 4.71], "O44": [6.49, 4.9, 9.56], "O45": [9.9, 7.72, 8.8], "O46": [0.0, 9.32, 3.41], "O47": [5.4, 2.18, 4.23], "O48": [10.19, 9.26, 0.9], "O49": [7.25, 8.33, 9.73], "O50": [1.88, 8.6, 6.65], "O51": [7.67, 6.41, 7.15], "O52": [7.63, 8.35, 4.84], "O53": [10.49, 6.78, 2.52], "O54": [9.76, 1.83, 7.86], "O55": [1.87, 6.68, 4.57], "O56": [4.22, 7.48, 5.95], "O57": [7.63, 2.39, 0.34], "O58": [6.4, 0.94, 6.41], "O59": [3.78, 5.7, 3.22], "O60": [2.92, 0.62, 5.48], "O61": [0.81, 2.96, 5.79], "O62": [2.79, 2.83, 3.59], "O63": [4.08, 10.0, 7.77], "O64": [4.41, 2.29, 7.21], "O65": [3.24, 6.23, 10.67], "O66": [2.99, 4.82, 6.01], "O67": [8.68, 9.83, 7.24], "O68": [0.93, 4.59, 3.46], "O69": [6.25, 10.74, 9.34], "O70": [5.49, 6.38, 0.83], "O71": [2.75, 9.14, 4.31], "O72": [7.65, 3.6, 5.84], "O73": [6.44, 10.37, 1.71], "O74": [6.34, 8.75, 7.12], "O75": [7.81, 8.09, 1.88], "O76": [0.24, 10.02, 8.37], "O77": [5.3, 10.18, 4.97], "O78": [8.8, 10.69, 10.13], "O79": [8.27, 0.46, 4.75], "O80": [1.9, 0.68, 9.81], "O81": [10.39, 1.86, 10.51], "O82": [0.31, 10.75, 5.48], "O83": [5.05, 8.21, 3.03], "O84": [5.1, 2.04, 10.06], "O85": [1.62, 6.39, 7.92], "O86": [5.66, 5.04, 6.9], "O87": [9.98, 3.72, 1.88], "O88": [4.32, 9.54, 10.5], "O89": [10.46, 7.62, 5.7], "O90": [0.43, 1.56, 3.26], "O91": [6.69, 5.75, 3.37], "O92": [9.4, 4.57, 8.15], "O93": [3.77, 4.57, 8.93], "O94": [4.09, 0.6, 1.95], "O95": [7.28, 2.7, 8.48], "O96": [0.46, 5.71, 10.17], "O97": [2.0, 8.68, 9.66], "O98": [8.96, 0.56, 2.13], "O99": [8.76, 5.98, 10.94], "O100": [7.85, 2.97, 3.35], "O101": [5.19, 3.55, 1.62], "O102": [2.24, 8.05, 1.91], "O103": [1.3, 3.58, 8.66], "O104": [1.89, 3.05, 0.83], "As105": [8.25, 9.91, 1.34]}}, "gap_in_hse06_ev": 3.72, "gap_in_r2scan_ev": 2.51, "levels": [{"charges": "+2/+1", "above_valence_edge_in_hse06_ev": 2.76, "below_conduction_edge_in_hse06_ev": 0.96, "above_valence_edge_in_r2scan_ev": 1.73}, {"charges": "+1/0", "above_valence_edge_in_hse06_ev": 2.09, "below_conduction_edge_in_hse06_ev": 1.63, "above_valence_edge_in_r2scan_ev": 1.09}, {"charges": "0/−1", "above_valence_edge_in_hse06_ev": 4.23, "below_conduction_edge_in_hse06_ev": -0.51, "above_valence_edge_in_r2scan_ev": 3.35, "notes_on_hse06": ["Here it lies above the conduction edge, so charge −1 is at best metastable."]}, {"charges": "+2/0", "above_valence_edge_in_hse06_ev": 2.42, "below_conduction_edge_in_hse06_ev": 1.3, "above_valence_edge_in_r2scan_ev": 1.41}], "vertical_levels": [{"from_charge": "+1", "to_charge": "+2", "above_valence_edge_in_hse06_ev": 0.81, "below_conduction_edge_in_hse06_ev": 2.91}, {"from_charge": "+1", "to_charge": "0", "above_valence_edge_in_hse06_ev": 3.57, "below_conduction_edge_in_hse06_ev": 0.14}, {"from_charge": "−1", "to_charge": "0", "above_valence_edge_in_hse06_ev": 2.55, "below_conduction_edge_in_hse06_ev": 1.16}], "u_by_charge_in_hse06_ev": {"+1": -0.67, "0": 2.14}, "states_in_hse06": [{"charge": "+2", "unpaired_electrons": 0, "lowest_of_the_charges_tried_at_fermi_levels": "below 2.42 eV", "formation_energy_in_r2scan_ev": -0.42, "correction_included_in_hse06_ev": 0.42, "bonds_of_the_added_As": "O at 1.71, O at 1.71, O at 1.75, O at 1.78, O at 2.04 Å", "unpaired_electrons_tried_in_either_method": [0], "starts": {"HSE06": 1, "r²SCAN": 8}, "largest_force_ev_per_angstrom": 0.01, "relaxed_positions_of_atoms_that_moved_over_0.15_angstrom": {"Ga3": [2.63, 4.44, 4.28], "Ga7": [7.2, 1.94, 4.75], "Ga10": [8.79, 2.36, 1.62], "Ga13": [4.72, 5.87, 9.82], "Ga16": [7.28, 4.43, 7.15], "Ga29": [6.82, 7.76, 3.23], "Ga30": [4.47, 9.96, 3.44], "Ga35": [8.91, 2.71, 9.22], "Ga36": [8.62, 7.1, 5.76], "Ga37": [11.02, 3.32, 7.51], "Ga38": [7.9, 4.51, 3.95], "Ga41": [6.9, 6.45, -0.01], "O44": [6.41, 5.08, 9.82], "O48": [10.27, 9.39, 0.97], "O55": [1.79, 6.91, 4.56], "O57": [7.73, 2.67, 0.18], "O59": [3.78, 5.65, 3.36], "O61": [0.97, 2.97, 5.68], "O70": [5.3, 6.51, 0.89], "O71": [2.9, 9.21, 4.23], "O72": [7.61, 3.59, 5.54], "O73": [6.72, 10.48, 1.51], "O75": [8.08, 8.36, 1.96], "O77": [5.24, 10.16, 5.11], "O78": [8.82, 10.46, 10.24], "O91": [6.78, 5.83, 3.16], "O92": [9.56, 4.37, 8.32], "O94": [4.27, 0.53, 1.95], "O95": [7.24, 2.96, 8.32], "O100": [7.82, 2.86, 3.13]}}, {"charge": "+1", "unpaired_electrons": 1, "carriers": "on or beside the defect", "formation_energy_in_r2scan_ev": 1.31, "correction_included_in_hse06_ev": 0.08, "bonds_of_the_added_As": "O at 1.73, O at 1.76, O at 1.84, O at 2.21 Å", "atoms_with_most_spin": [{"atom": "As105", "spin": 0.35}, {"atom": "O75", "spin": 0.17, "from_the_added_atom_angstrom": 2.3, "bonds": "Ga at 1.81, Ga at 1.83 Å"}, {"atom": "O48", "spin": 0.15, "from_the_added_atom_angstrom": 2.2, "bonds": "Ga at 1.78, Ga at 1.83, As at 2.21 Å"}, {"atom": "O73", "spin": 0.11, "from_the_added_atom_angstrom": 1.7, "bonds": "As at 1.73, Ga at 1.85 Å"}], "other_minima": [{"uncorrected_energy_over_this_in_hse06_ev": 0.37, "unpaired_electrons": 1}], "unpaired_electrons_tried_in_either_method": [1], "starts": {"HSE06": 2, "r²SCAN": 16}, "largest_force_ev_per_angstrom": 0.016, "relaxed_positions_of_atoms_that_moved_over_0.15_angstrom": {"Ga1": [8.24, 8.28, 8.2], "Ga17": [3.57, 9.39, 6.12], "Ga20": [10.04, 10.86, 7.32], "Ga26": [3.17, 7.41, 3.39], "Ga29": [6.62, 7.67, 3.33], "Ga30": [4.34, 9.94, 3.46], "Ga36": [8.67, 7.24, 5.62], "O45": [9.92, 7.57, 8.67], "O51": [7.8, 6.67, 7.16], "O52": [7.44, 8.35, 4.81], "O57": [7.7, 2.61, 0.32], "O67": [8.72, 9.64, 7.04], "O73": [6.62, 10.59, 1.58], "O75": [7.71, 7.97, 1.91], "O77": [5.16, 10.14, 5.1], "O78": [8.8, 10.92, 10.25], "O83": [4.88, 8.22, 2.98], "O86": [5.79, 5.12, 6.9], "O89": [10.43, 7.63, 5.54], "O91": [6.54, 5.76, 3.48], "As105": [8.25, 10.12, 1.23]}}, {"charge": "0", "unpaired_electrons": 0, "carriers": "on or beside the defect", "lowest_of_the_charges_tried_at_fermi_levels": "above 2.42 eV", "formation_energy_in_r2scan_ev": 2.4, "bonds_of_the_added_As": "O at 1.69, O at 1.93, O at 1.95 Å", "unpaired_electrons_tried_in_either_method": [0, 2], "starts": {"HSE06": 2, "r²SCAN": 31}, "largest_force_ev_per_angstrom": 0.008, "relaxed_positions_of_atoms_that_moved_over_0.15_angstrom": {"Ga1": [8.3, 8.96, 8.55], "Ga2": [4.14, 0.36, -0.07], "Ga5": [1.48, 2.27, 10.04], "Ga18": [5.86, 7.04, 7.12], "Ga19": [5.43, 9.13, 9.06], "Ga22": [10.52, 10.54, 10.23], "Ga26": [3.15, 7.47, 3.36], "Ga29": [6.64, 7.65, 3.5], "Ga30": [4.84, 10.02, 3.27], "Ga33": [2.5, 10.23, 8.74], "Ga35": [8.77, 1.88, 9.28], "Ga39": [0.92, 7.97, 8.17], "O48": [10.1, 9.05, 0.77], "O49": [7.2, 8.45, 9.89], "O51": [7.76, 6.54, 7.25], "O52": [7.44, 8.29, 4.99], "O54": [9.78, 1.94, 7.66], "O61": [0.95, 3.11, 5.74], "O66": [3.16, 4.82, 5.92], "O67": [8.91, 9.58, 6.91], "O69": [5.9, 10.87, 9.52], "O73": [6.61, 10.43, 2.83], "O74": [6.54, 8.91, 7.44], "O75": [7.65, 8.19, 2.02], "O76": [0.65, 10.28, 8.3], "O77": [5.18, 10.13, 5.11], "O78": [8.89, 10.7, 9.3], "O80": [2.62, 0.78, 9.81], "O81": [10.52, 1.61, 10.34], "O84": [5.0, 2.28, 10.03], "O85": [1.63, 6.27, 7.83], "O88": [4.35, 9.35, 10.68], "O102": [2.09, 7.99, 1.87], "As105": [7.7, 10.09, 1.58]}}, {"charge": "−1", "unpaired_electrons": 1, "carriers": "on or beside the defect", "formation_energy_in_r2scan_ev": 5.75, "correction_included_in_hse06_ev": 0.1, "bonds_of_the_added_As": "O at 1.74, O at 2.03, O at 2.15 Å", "atoms_with_most_spin": [{"atom": "As105", "spin": 0.65}, {"atom": "O73", "spin": 0.1, "from_the_added_atom_angstrom": 1.7, "bonds": "As at 1.74, Ga at 1.82 Å"}], "unpaired_electrons_tried_in_either_method": [1], "starts": {"HSE06": 2, "r²SCAN": 27}, "largest_force_ev_per_angstrom": 0.031, "relaxed_positions_of_atoms_that_moved_over_0.15_angstrom": {"Ga1": [8.29, 8.96, 8.57], "Ga2": [4.18, 0.33, -0.06], "Ga5": [1.5, 2.25, 10.06], "Ga10": [8.65, 2.53, 1.85], "Ga18": [5.87, 7.05, 7.12], "Ga19": [5.44, 9.11, 9.06], "Ga22": [10.52, 10.54, 10.24], "Ga26": [3.14, 7.5, 3.37], "Ga29": [6.6, 7.57, 3.53], "Ga30": [5.0, 10.02, 3.24], "Ga31": [4.27, 4.13, 7.17], "Ga33": [2.52, 10.24, 8.72], "Ga35": [8.78, 1.87, 9.31], "Ga39": [0.92, 7.98, 8.18], "O46": [0.05, 9.47, 3.37], "O48": [10.36, 8.92, 0.62], "O49": [7.18, 8.4, 9.87], "O51": [7.77, 6.54, 7.27], "O52": [7.41, 8.26, 5.01], "O54": [9.77, 1.93, 7.68], "O57": [7.77, 2.42, 0.26], "O59": [3.68, 5.66, 3.1], "O61": [0.99, 3.12, 5.82], "O66": [3.18, 4.85, 5.92], "O67": [8.91, 9.58, 6.92], "O69": [5.91, 10.85, 9.51], "O70": [5.47, 6.22, 0.83], "O73": [6.76, 10.37, 2.92], "O74": [6.53, 8.91, 7.44], "O75": [7.58, 7.86, 2.05], "O76": [0.66, 10.28, 8.3], "O77": [5.2, 10.13, 5.11], "O78": [8.89, 10.69, 9.32], "O80": [2.65, 0.78, 9.81], "O81": [10.54, 1.6, 10.32], "O83": [4.9, 8.18, 3.08], "O84": [5.01, 2.27, 10.02], "O85": [1.6, 6.26, 7.8], "O86": [5.77, 5.14, 6.92], "O88": [4.37, 9.33, 10.7], "O89": [10.48, 7.66, 5.53], "O91": [6.49, 5.69, 3.59], "O97": [2.07, 8.59, 9.47], "O98": [9.11, 0.81, 2.15], "As105": [8.07, 9.94, 1.86]}}]}